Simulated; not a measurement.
{"formula": "Nb2RhTe6", "space_group": "C2/m", "property": "one free layer's structure and bands, and the energy to peel it off the crystal", "method": {"name": "r²SCAN+rVV10", "program": "dft", "known_error": "In our tests its exfoliation energies lay within the wide scatter of measurements for three crystals and 35% under the one measurement for a fourth, and of gapless layers only graphene has been compared, whose work function it put 0.3 eV too low."}, "notes": ["Energies are for each Å² that the layer has in the crystal.", "The layer's values leave out spin–orbit coupling.", "The shortest contact between the crystal's layers is Te–Te.", "The layer was relaxed with about 14 Å of vacuum between its images, keeping its symmetry, and wasn't tested for distortions or unstable vibrations. Its cell is converged to about 0.3% by its stress, with any steps made between relaxations in fixed cells.", "The space group and the ground state are the bulk crystal's, as are the sizes of the errors in the later notes, though their warnings about the method hold for the layer too."], "caution": "Some of these results are doubtful; see the notes after them.", "structure": {"free_layer": {"layer_group_in_its_standard_setting": "c2/m11", "cell": {"a": 3.483, "b": 9.926, "gamma": 100.11}, "columns": ["element", "x", "y", "height_Å"], "atoms": [["Rh", 0.0, 0.0, 0.0], ["Nb", 0.315, 0.63, -0.053], ["Nb", 0.685, 0.37, 0.053], ["Te", 0.7759, 0.5518, -2.109], ["Te", 0.1082, 0.2165, -1.626], ["Te", 0.4394, 0.8787, -1.613], ["Te", 0.5606, 0.1213, 1.613], ["Te", 0.8918, 0.7835, 1.626], ["Te", 0.2241, 0.4482, 2.109]], "relaxed_in": "r²SCAN+rVV10"}, "bulk_crystal": {"cell": {"a": 14.961, "b": 3.611, "c": 9.092, "beta": 104.17}, "sites": [["Rh", "2a", 0, 0, 0], ["Nb", "4i", 0.3166, 0, 0.6226], ["Te", "4i", 0.1275, 0, 0.5701], ["Te", "4i", 0.1798, 0, 0.1311], ["Te", "4i", 0.4943, 0, 0.2079]], "relaxed_in": "r²SCAN+rVV10", "starting_structure": "a calculated one from the Alexandria database"}}, "values": {"exfoliation_energy_meV_per_Å2": 31.1, "exfoliation_energy_meV_per_atom": 128, "exfoliation_energy_from_a_better_stacking_meV_per_Å2": 31.4, "layer_band_gap_eV": 0.0, "layer_states_at_fermi_level_per_eV_per_atom": 0.63, "layer_work_function_eV": 5.22, "layer_magnetic_order": "none", "layer_thickness_between_outermost_nuclei_Å": 4.22, "layer_strain_when_freed_percent": {"least": -4.8, "greatest": -3.5}, "layer_spacing_in_the_crystal_Å": 6.43, "shortest_contact_between_layers_Å": 3.53}, "ground_state": {"method": "r²SCAN+rVV10", "program": "dft", "energy_above_hull_meV_per_atom": 66, "magnetic_order": "none"}, "notes_on_the_results": {"notes": ["By an estimate from runs of rigid layers, the crystal would gain 0.3 meV/Å² by sliding its layers to another stacking."]}, "run_times": {"this_property": ["r²SCAN+rVV10 single point, 17 runs (9 atoms): from 9 s (96 k-points, cell with vacuum) to 52 s (90 k-points, spin-polarised, cell with vacuum) on 16 vCPUs, summing to 10 min.", "r²SCAN+rVV10 relaxation in a fixed cell, 8 runs (9 atoms, 90 k-points, cell with vacuum): from 17 s (6 steps) to 1.7 min (spin-polarised, 13 steps) on 16 vCPUs (AMD EPYC), summing to 8.2 min.", "r²SCAN+rVV10 single point with band energies (9 atoms, 96 k-points, bands at 114 k-points, cell with vacuum): 30 s on 16 vCPUs (Intel Xeon).", "Together these used 5.0 vCPU-hours."]}}